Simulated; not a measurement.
{"step": "Al(CH2CHCH2)Cl* → AlCl* + CH2CHCH2*", "face": "NiAl(110)", "about": "Part of a network of reactions for the thermal atomic layer deposition of NiAl on itself. The slab was cut from the crystal at rev-vdW-DF2's lattice (a = 2.881 Å), and is 6.2 Å thick, with its lowest 50% of atoms held and Al and Ni outermost. In rev-vdW-DF2 it had the lowest surface energy of 8 endings of 5 low-index faces that aren't polar, each in its smallest cell, at chemical potentials midway between those of the film's equilibria with its two neighbouring solids. In rev-vdW-DF2's tests of this slab with Cl, CO and an adatom, a finer k-mesh than the energies' moved an energy of adsorption by up to 0.02 eV (1.2%), a wider cell (where the site was the same) by 0.01 eV (1.1%), and more held layers by 0.04 eV (2.9%), where the percentages are of those energies' mean size.", "method": "Plane-wave PAW DFT in our DFT code. rev-vdW-DF2 made the structures and vibrations, from starts that learned potentials proposed, and r²SCAN+rVV10, optB88-vdW and RPBE are single points on those structures. optB88-vdW is close kin to rev-vdW-DF2, so their agreement shows little, and RPBE has no dispersion, so it binds large fragments too weakly. A star marks what is adsorbed. Each fragment is alone in its cell on a clean face, where a film that grows is crowded and rough. Energies are electronic, with no zero-point energy unless they say so. The slab is Al32Ni32, with its lowest 32 atoms held, in a cell of 0.94 nm² by 22.5 Å, with a dipole correction. Its k-mesh is 2×2 shifted for structures and 3×3 for energies, which are extrapolated from a Gaussian smearing of 0.2 eV. Each energy had a search for lower electronic states. rev-vdW-DF2's also tested for a magnet, and the other methods have spin only where it found one. Wavenumbers are with the slab held still, so by the reduced mass the stretch of a bond to one of its atoms is too low, by up to about half where that atom is much the lighter. Reactants and products are each at their lowest found, and apart, from runs that aren't among those timed here. Atoms count as bonded within 1.22 times the sum of their covalent radii plus 0.1 Å, and hollows of different stacking aren't told apart.", "search": "The learned potential PET-MAD began 32 scans, and refined the lowest, which it also tried at 24 other places. Another learned potential climbed from 32 copies of the lowest tops. DFT tried 2 of the lowest paths, and a lower one may exist. Moves between sites and conformers are taken to be faster than the step. One calculator jumped between all these structures, which is the likely cause of any warning on its trajectory's energy.", "known_errors": ["Against 15 barriers of small molecules on Ru, Rh, Ir and NiAl, derived from measurements (three are those of functionals that match molecular beams, one of them RPBE), the mean absolute error was 0.41 eV (46% of the mean size) in rev-vdW-DF2, 0.50 (55%) in r²SCAN+rVV10, 0.35 (39%) in optB88-vdW and 0.16 (18%) in RPBE. On average rev-vdW-DF2 put the 7 from the gas 0.56 eV (77%) too low, the 5 splittings on the surface 0.29 eV (31%) too low and the 3 recombinations 0.28 eV (22%) too high. In rev-vdW-DF2, 29 differences between them of over 0.2 eV (0.87 on average) were 58% off, and 86% had the right sign. So rev-vdW-DF2 missed our pass mark (0.2 eV and 25%, with differences under 50% off and 85% right in sign). RPBE met it. Trends between faces are barely tested. No measured case had a halogen, a precursor or a large ligand, or was on Mo or a silicide.", "In all 26 whole reactions that were checked against tabulated enthalpies (of metal halides, carbonyls and RuO₄), all four methods put the way from the gaseous precursor to the film too far uphill, by a mean 1.6 to 1.9 eV a molecule (47% to 57% of the mean size). Their spread doesn't show this error, and how it's shared among the steps is unknown.", "A random 162 steps were searched again on PET-MAD alone, about three times as hard and from another seed. In rev-vdW-DF2 its top was over 0.1 eV lower (about 14% of a typical barrier) in 24, and that much higher in 11. Only 10 of the lower ones were converged saddles that lead to the products, and those were at most 0.5 eV lower.", "As a test of the program alone, VASP made r²SCAN+rVV10 single points on the same structures for 1099 steps of smaller fragments without spin. Its barriers differed from our DFT code's by a mean 0.004 eV (0.6% of their mean size), and by at most 0.03."], "outcome": "The top is a saddle that was converged on DFT's forces, with a negative curvature along its mode. DFT relaxations from its two sides gave the structures before and after it. Those could stop at 0.05 eV/Å, so either may be a shelf and no true minimum.", "top_above_the_reactants_eV": {"rev-vdW-DF2": 0.37, "r²SCAN+rVV10": 0.2, "optB88-vdW": 0.51, "RPBE": 0.61, "range": "0.41 eV, 97% of their mean size (0.31 eV without RPBE)"}, "reaction_energy_eV": {"rev-vdW-DF2": 0.23, "r²SCAN+rVV10": 0.13, "optB88-vdW": 0.32, "RPBE": 0.31, "range": "0.19 eV, 77% of their mean size (0.19 eV without RPBE)", "signs": "agree"}, "rates": {"about": "By transition-state theory, at kT/h over the highest in free energy of the top and the two sides, with no tunnelling, diffusion or count of equivalent paths. Where two fragments meet, a constant is per site, and is to be multiplied by both coverages. The adsorbate's atoms vibrate harmonically on a rigid slab, with imaginary modes and those under 50 cm⁻¹ raised to that, which understates the entropy of what is loosely bound.", "°C": [200, 300, 400], "forward": {"rev-vdW-DF2_zero_point_change_to_the_top_eV": -0.03, "rev-vdW-DF2_prefactor_over_the_top_at_300_°C_per_s": "5.2e+11", "log10_rate_constant_per_s": {"rev-vdW-DF2": [8.1, 8.7, 9.2], "r²SCAN+rVV10": [9.9, 10.2, 10.4], "optB88-vdW": [6.7, 7.5, 8.1], "RPBE": [5.6, 6.7, 7.4], "range": [4.3, 3.5, 3.0], "range_without_RPBE": [3.2, 2.7, 2.3]}}, "backward": {"rev-vdW-DF2_zero_point_change_to_the_top_eV": -0.02, "rev-vdW-DF2_prefactor_over_the_top_at_300_°C_per_s": "9.4e+11", "log10_rate_constant_per_s": {"rev-vdW-DF2": [10.7, 10.9, 11.1], "r²SCAN+rVV10": [11.4, 11.5, 11.5], "optB88-vdW": [10.2, 10.5, 10.7], "RPBE": [9.0, 9.5, 9.9], "range": [2.4, 2.0, 1.6], "range_without_RPBE": [1.2, 1.0, 0.8]}}}, "in_rev-vdW-DF2": {"apart": {"Al(CH2CHCH2)Cl*": "Al to 2 Al and 2 Ni; C to 1 Al", "AlCl*": "Al to 2 Al and 2 Ni", "CH2CHCH2*": "C to 1 Ni (×2); C to 1 Al"}, "along_the_path": {"before": {"eV_against_the_top_on_the_structures_mesh": -0.25, "parting_Al1–C7_Å": 2.06, "bonded": "Al to 2 Al and 2 Ni; C to 1 Ni (×2)"}, "top": {"eV_against_the_top_on_the_structures_mesh": 0.0, "parting_Al1–C7_Å": 3.29, "bonded": "Al to 2 Al and 2 Ni; C to 1 Ni (×2); C to 1 Al"}, "after": {"eV_against_the_top_on_the_structures_mesh": 0.0, "parting_Al1–C7_Å": 3.36, "bonded": "Al to 2 Al and 2 Ni; C to 1 Ni (×2); C to 1 Al"}}, "at_the_top": {"bonds_to_the_slab_Å": {"Al1–Ni(s)": [2.34, 2.35], "Al1–Al(s)": [2.69, 2.79], "C2–Ni(s)": [2.11], "C5–Ni(s)": [2.13], "C7–Al(s)": [2.15]}, "own_bonds_Å": {"C2–C5": 1.41, "C5–C7": 1.47, "Al1–Cl10": 2.12}, "bader_charge_e": -0.11, "bader_charges_e": {"Al1": 1.42, "C2": -0.21, "C5": -0.11, "C7": -0.53, "Cl10": -0.81}, "work_function_eV": {"clean": 4.89, "with_it": 4.68}, "d_band_centre_of_the_bonded_atoms_when_clean_eV": -1.53, "largest_move_of_a_slab_atom_Å": 0.28, "wavenumbers_cm-1": "46 50 80 113 151 160 169 187 257 312 443 453 541 588 740 868 904 914 957 981 1154 1187 1332 1383 1440 2782 2973 2983 3009 3052", "structure_Å": "Al1 0.00 0.00 1.72; C2 5.02 -1.63 2.02; H3 5.23 -2.68 2.26; H4 5.77 -0.93 2.41; C5 3.67 -1.20 2.02; H6 3.46 -0.18 2.38; C7 2.52 -2.10 1.88; H8 1.73 -1.98 2.63; H9 2.83 -3.17 1.89; Cl10 0.03 -0.05 3.84; Al(s) -1.63 1.19 -0.06; Al(s) 1.79 -1.31 0.02; Ni(s) -0.73 -1.21 -0.15; Ni(s) 0.94 1.09 -0.12; Ni(s) 4.45 -1.20 0.04"}}, "doubts": ["Some of these results are doubtful; see the notes after them."], "notes_on_the_results": {"doubts": ["On a rigid slab the saddle has no imaginary mode, so its lowest one is left out of the rates."]}, "run_times": ["a search for a fragment's poses with the learned potential PET-MAD (74 atoms): 723 s on 16 vCPUs (AMD EPYC).", "a search for a step's saddles with the learned potential PET-MAD (74 atoms): 986 s on 16 vCPUs (AMD EPYC).", "rev-vdW-DF2 search for a saddle and its ends in our DFT code, with the learned potential PET-MAD choosing the steps (74 atoms): 469 s on 16 vCPUs (AMD EPYC).", "rev-vdW-DF2 relaxation of a slab in our DFT code (64 atoms): 23 s on 16 vCPUs (AMD EPYC).", "rev-vdW-DF2 single point on a slab in our DFT code, with a search for lower electronic states, 3 runs (64 to 74 atoms): 11 to 204 s each on 16 vCPUs (AMD EPYC).", "r²SCAN+rVV10 single point on a slab in our DFT code, with a search for lower electronic states, 2 runs (64 to 74 atoms): 71 to 156 s each on 16 vCPUs (AMD EPYC).", "optB88-vdW single point on a slab in our DFT code, with a search for lower electronic states, 2 runs (64 to 74 atoms): 18 to 51 s each on 16 vCPUs (AMD EPYC).", "RPBE single point on a slab in our DFT code, with a search for lower electronic states, 2 runs (64 to 74 atoms): 17 to 48 s each on 16 vCPUs (AMD EPYC).", "searches for saddles and their ends with a learned potential, and not DFT (74 atoms): 26 s on one shared H100.", "rev-vdW-DF2 force constants of an adsorbate by finite differences in our DFT code, 2 runs (74 atoms): 408 to 442 s each on 16 vCPUs (AMD EPYC)."]}